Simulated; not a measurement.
{"formula": "CaMg2ZnF8", "space_group": "Cmmm", "property": "electric field gradients and quadrupole couplings", "method": {"name": "r²SCAN", "program": "dft", "known_error": "In our tests on 74 crystals, 83 quadrupole couplings of various elements lay typically 10% from the measured ones, and within 25% four times in five, though small ones can be far off."}, "notes": ["The gradients are for atoms at rest. Vzz is the tensor's principal value of largest size. A coupling is the size of eQVzz/h, for the isotope's tabulated quadrupole moment Q (Stone, IAEA, INDC(NDS)-0833, 2021). A site's number counts its element's sites in the structure's order.", "The remaining notes are on the crystal's structure and ground state.", "The gap of a halide in r²SCAN is typically 25 to 35% too narrow, by our tests."], "values": {"sites": {"Ca": {"Vzz_1e21_V_per_m2": 2.26, "asymmetry": 0.27, "isotope": "43Ca", "quadrupole_coupling_size_MHz": 2.23, "highest_NQR_line_MHz": 0.475}, "Mg": {"Vzz_1e21_V_per_m2": 1.17, "asymmetry": 0.36, "isotope": "25Mg", "quadrupole_coupling_size_MHz": 5.65, "highest_NQR_line_MHz": 1.65}, "Zn": {"Vzz_1e21_V_per_m2": 1.37, "asymmetry": 0.38, "Vzz_axis": "along b (towards a neighbouring F)", "isotope": "67Zn", "quadrupole_coupling_size_MHz": 4.05, "highest_NQR_line_MHz": 1.18}, "F1": {"Vzz_1e21_V_per_m2": 3.59, "asymmetry": 0.58}, "F2": {"Vzz_1e21_V_per_m2": -6.77, "asymmetry": 0.63}, "F3": {"Vzz_1e21_V_per_m2": 6.4, "asymmetry": 0.49}}}, "structure": {"cell": {"a": 6.734, "b": 6.839, "c": 6.356}, "sites": [["Ca", "2a", 0, 0, 0], ["Mg", "4l", 0, 0.5, 0.2587], ["Zn", "2d", 0, 0, 0.5], ["F", "4i", 0, 0.3228, 0], ["F", "4j", 0, 0.3052, 0.5], ["F", "8o", 0.2081, 0, 0.2709]], "relaxed_in": "r²SCAN", "starting_structure": "a calculated one from the Alexandria database"}, "ground_state": {"method": "r²SCAN", "program": "dft", "energy_above_hull_meV_per_atom": 46, "magnetic_order": "none"}, "run_times": {"this_property": ["r²SCAN single point with electric field gradients (12 atoms, 256 k-points): 10 s on 4 vCPUs (AMD EPYC)."]}}